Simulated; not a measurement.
{"formula": "Mo2Se3S", "space_group": "P-6m2", "property": "band gap under pressure", "method": {"name": "r²SCAN+rVV10, from cells of slightly less and more volume with the shape and atoms relaxed, at 0 K", "program": "our DFT code", "known_error": "In our tests of r²SCAN on nine mostly stiff crystals without moments, the gap's dE/d ln V was on average 1.0 eV from the measured one and its dE/dP 7 meV per GPa, though a soft crystal's error per GPa can be many times that."}, "notes": ["Its molecules, chains or layers are only weakly bound to one another, so the modulus, and any slope per GPa, is rough."], "caution": "Some of these results are doubtful; see the notes after them.", "structure": {"cell": {"a": 3.27, "c": 25.868}, "sites": [["Mo", "1a", 0, 0, 0], ["Mo", "1b", 0, 0, 0.5], ["Mo", "2h", "1/3", "2/3", 0.2456], ["Se", "2g", 0, 0, 0.1811], ["Se", "2g", 0, 0, 0.3102], ["Se", "2h", "1/3", "2/3", 0.4355], ["S", "2h", "1/3", "2/3", 0.059]], "relaxed_in": "r²SCAN+rVV10", "starting_structure": "a calculated one from the Alexandria database"}, "values": {"gap_slope_with_pressure_meV_per_GPa": -16.3, "gap_slope_with_log_volume_eV": 0.64, "least_direct_gap_slope_with_log_volume_eV": -1.25, "hydrostatic_bulk_modulus_GPa": 39.3}, "ground_state": {"method": "r²SCAN+rVV10", "program": "our DFT code", "energy_above_hull_meV_per_atom": 9, "band_gap_eV": 0.44, "magnetic_order": "none"}, "repeats": [{"of": "a calculation under pressure", "report": ["This is VASP's calculation of the response to pressure, in r²SCAN+rVV10, after the crystal was relaxed again.", "Under pressure: with 2% less and more volume (steps of 0.02 in ln V), and the shape and atoms relaxed, the pressure changes by +0.88 and −0.68 GPa, which is a bulk modulus of 38.9 GPa.", "The r²SCAN+rVV10 gap changes by −10 meV when squeezed and by +10 meV when stretched, so dE/d ln V is 0.51 eV and dE/dP is −13.2 meV per GPa.", "The least direct gap changes by +32 meV when squeezed and by −23 meV when stretched, so its dE/d ln V is −1.39 eV and its dE/dP is 35.8 meV per GPa.", "To allow for noise, this repeat takes a kink 1.5 times as large as a first run would. It may leave a strained cell's shape less fully relaxed, and doesn't refine its search for the band edges."], "run_times": {"this_calculation": ["The learned potential PET-OMat, finite-difference Hessian to precondition DFT's relaxation, 4 runs (12 atoms): 7 to 8 s each on 4 vCPUs (Intel Xeon), summing to 30 s."]}}], "notes_on_the_results": {"notes": ["With 2% less and more volume (steps of 0.02 in ln V), and the shape and atoms relaxed, the pressure changes by +0.88 and −0.69 GPa, which is a bulk modulus of 39.3 GPa. Each 1% of volume changes a by 0.13% and c by 0.75%.", "The r²SCAN+rVV10 gap changes by −16 meV when squeezed and by +9 meV when stretched, so dE/d ln V is 0.64 eV and dE/dP is −16.3 meV per GPa. The two sides differ, so that slope is rough.", "The least direct gap changes by +25 meV when squeezed and by −26 meV when stretched, so its dE/d ln V is −1.25 eV and its dE/dP is 31.9 meV per GPa.", "A slope of under 1 eV in the volume is within the method's error, so even its sign is unsure.", "The remaining notes are on the crystal's structure and ground state.", "The crystal's relaxation began in space group P3m1 with 12 atoms in the primitive cell, and ended within 0.03 Å of the higher symmetry of space group P-6m2.", "In r²SCAN+rVV10, a gap as narrow as this crystal's is often half the real one, or less."]}, "run_times": {"this_property": ["Our DFT code, r²SCAN+rVV10 relaxation in a fixed cell, 7 runs (12 atoms, 288 k-points): from 11 s (1 step) to 25 s (4 steps) on 16 vCPUs (AMD EPYC), summing to 2.0 min.", "Our DFT code, r²SCAN+rVV10 single point with band energies, 2 runs (12 atoms, 200 k-points, bands at 31 k-points): 27 to 30 s each on 4 vCPUs (AMD EPYC).", "Our DFT code, r²SCAN+rVV10 single point with band energies (12 atoms, 200 k-points, bands at 32 k-points): 8 s on 16 vCPUs (AMD EPYC).", "Together these used 38 vCPU-minutes."]}}